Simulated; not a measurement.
{"formula": "Hf3NiRu2GaAl2", "space_group": "Amm2", "property": "electric field gradients and quadrupole couplings", "method": {"name": "r²SCAN", "program": "our DFT code", "known_error": "In our tests on 74 crystals, 83 quadrupole couplings of various elements lay typically 10% from the measured ones, and within 25% four times in five, though small ones can be far off."}, "notes": ["The gradients are for atoms at rest. Vzz is the tensor's principal value of largest size. A coupling is the size of eQVzz/h, for the isotope's tabulated quadrupole moment Q (Stone, IAEA, INDC(NDS)-0833, 2021). A site's number counts its element's sites in the structure's order.", "Spin–orbit coupling is left out, which can move the gradients at and beside Hf. In our tests it moved some heavy elements' by next to nothing, and Bi's in Bi₂Se₃ by over half.", "The gradient at Ni is less sure than the known error says. In our repeats of gradients over 0.3 × 10²¹ V/m² that passed our other checks, our DFT code's and VASP's sizes differed by over a quarter at 17 of 48 sites of Ni and 12 of 44 of Ir, against 4% of all others."], "caution": "Some of these results are doubtful; see the notes after them.", "structure": {"cell": {"a": 3.306, "b": 12.383, "c": 7.13}, "sites": [["Hf", "2a", 0, 0, 0], ["Hf", "4d", 0, 0.1975, 0.3947], ["Ni", "2a", 0, 0, 0.597], ["Ru", "4e", 0.5, 0.1689, 0.0933], ["Ga", "2b", 0.5, 0, 0.3421], ["Al", "4e", 0.5, 0.1249, 0.7233]], "relaxed_in": "r²SCAN", "starting_structure": "a calculated one from the Open Quantum Materials Database"}, "values": {"sites": {"Hf1": {"Vzz_1e21_V_per_m2": 15.6, "asymmetry": 0.07, "isotope": "177Hf", "quadrupole_coupling_size_MHz": 1269, "highest_NQR_line_MHz": 272}, "Hf2": {"Vzz_1e21_V_per_m2": 13.9, "asymmetry": 0.38, "isotope": "177Hf", "quadrupole_coupling_size_MHz": 1130, "highest_NQR_line_MHz": 239}, "Ni": {"Vzz_1e21_V_per_m2": 3.93, "asymmetry": 0.29, "isotope": "61Ni", "quadrupole_coupling_size_MHz": 15.4, "highest_NQR_line_MHz": 7.81}, "Ru": {"Vzz_1e21_V_per_m2": 7.71, "asymmetry": 0.21, "isotope": "101Ru", "quadrupole_coupling_size_MHz": 85.8, "highest_NQR_line_MHz": 25.5}, "Ga": {"Vzz_1e21_V_per_m2": 3.76, "asymmetry": 0.24, "isotope": "69Ga", "quadrupole_coupling_size_MHz": 15.5, "highest_NQR_line_MHz": 7.85}, "Al": {"Vzz_1e21_V_per_m2": 1.01, "asymmetry": 0.04, "Vzz_axis": "along a", "isotope": "27Al", "quadrupole_coupling_size_MHz": 3.59, "highest_NQR_line_MHz": 1.08}}}, "ground_state": {"method": "r²SCAN", "program": "our DFT code", "energy_above_hull_meV_per_atom": 60, "magnetic_order": "none"}, "notes_on_the_results": {"notes": ["By Löwdin's projections, Al's p orbital along the axis of Vzz holds 0.77 electrons, and the two across it 0.81 each on average. These counts move charge from anions to cations, so they compare only between sites with like neighbours, and to about 0.03 electron. In our tests an imbalance of under 0.2 electron followed the gradient poorly.", "At Hf1, Hf2, Ni, Ru and Ga, a coarser mesh of k-points may change the gradient by up to a quarter, or by 0.04 × 10²¹ V/m² where it is small."]}, "run_times": {"this_property": ["Our DFT code, r²SCAN single point with electric field gradients, 2 runs (9 atoms): 31 s (1,344 k-points) and 43 s (2,688 k-points) on 16 vCPUs (AMD EPYC).", "Our DFT code, r²SCAN single point (9 atoms, 600 k-points): 65 s on 4 vCPUs (AMD EPYC).", "Together these used 24 vCPU-minutes."]}}